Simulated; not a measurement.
{"material": "amorphous SiO₂/largely crystalline HfO₂ with an oxide layer of 75% Al and 25% Sn", "family": "dipole layers between amorphous silica and largely crystalline hafnia", "design": {"dopant": "Sn", "codopant": "Al", "share": 75}, "added_cations_1e14_per_cm2": {"Al": 5.44, "Sn": 1.81}, "method": "Learned potentials made this structure. NEP89 quenched the two films, and PET-MAD relaxed them, and then, with every mass set to 25 u, melted the middle of the stack at 5000 K, held it at 3200 K for 4.5 ps, cooled it to 1400 K in 9 ps and then to 100 K, and relaxed it. r²SCAN at 500 eV (PAW, Γ point, dipole correction) then relaxed it for up to 12 steps, towards 0.12 eV/Å. Atoms tagged 0 stayed where the potentials put them, and those tagged 2 moved as one body. The undoped stacks' and crystalline oxides' values were calculated beforehand in the DFT code, with the same PAW files. A threshold shift is the vacuum step of a blank, which is the same stack with a layer of HfO₂, less this stack's.", "check_against_measurements": "This method missed its check: for six elements, differences between mean shifts were 0.32 V off, where 0.25 was allowed and predicting no change gives 0.44. That supports a large change's direction, and not its size. The other quantities are unchecked. Measured with Al alone, in other stacks: +40 mV for each 10¹⁴/cm² (Suarez-Segovia et al., IEEE Electron Device Letters), and +0.12 V for 0.56 nm of its oxide (Zheng et al., IEEE Transactions on Electron Devices, 2022). No measured shift was compared for Sn.", "limits": "There is no silicon channel, gate metal or fixed charge, and the layer was put at the interface by hand. The potentials have no explicit long-range electrostatics. PET-MAD's energies favour large dipoles more than r²SCAN's do, so it probably exaggerates differences between layers. The slab's free faces can set its gap. The melt's height is fixed by an assumed volume for each oxide, which the added thickness mostly repeats.", "note": "This is one small glass. Its step scatters from glass to glass by 0.6 to 1.2 V, depending on the layer, so only the mean of many is a prediction. A state's shares are as the DFT code divides it among the atoms, and another division would give other shares.", "zero_of_the_shifts": "The blank only adds HfO₂ to HfO₂, which should shift nothing, yet its vacuum step lies 0.26 ± 0.05 V from that of the stack with no layer, for an unknown cause. So the zero of these shifts is unsure by about that much, and those from the blank were mostly more negative than the measured ones. This layer's mean shift is negative from the blank and positive from the stack with no layer, so the calculation doesn't show which way it moves a threshold.", "threshold_shift_of_all_cells_V": {"mean": -0.05, "standard_error": 0.076, "cells": 117, "mean_from_the_stack_with_no_layer": 0.253}, "r2SCAN": {"vacuum_step_hafnia_less_silica_eV": -1.563, "slab_gap_eV": 3.887, "highest_filled_state_shares": {"O": 0.95, "Si": 0.0, "Hf": 0.04, "Al": 0.0, "Sn": 0.0}, "lowest_empty_state_shares": {"O": 0.58, "Si": 0.02, "Hf": 0.13, "Al": 0.02, "Sn": 0.25}, "threshold_shift_V": -0.298, "largest_force_left_eV_per_angstrom": 0.076, "dopants": {"Al": {"effective_coordination_number": 3.93, "oxygen_bond_angstrom": 1.768, "share_of_its_oxygens_on_Si": 0.37, "share_of_its_oxygens_on_Hf": 0.58}, "Sn": {"effective_coordination_number": 4.58, "oxygen_bond_angstrom": 1.996, "share_of_its_oxygens_on_Si": 0.5, "share_of_its_oxygens_on_Hf": 0.5}}, "Si_O_Si_bridges": 42, "oxygens_on_one_Si": 12, "O_O_bonds": 0}, "structure_from_the_learned_potentials": {"cell_angstrom": [10.5, 10.5, 29.0], "elements": "O O O O Si O Si O O O O O Si O O Si Si Si O Si Si O O O Si O Si O O Si O O O Si O O O O O Si Si O O Si O O O O O Si Si O O O O O O Si Si O Si O O O Si Si O O Si O O Si O Hf Hf O O O O O O O O O O O O Hf O O Hf Hf O O O Hf Hf O O Hf O Hf Hf O Hf Hf Hf Hf O O Hf O Hf O O O O O O O O O O Hf O O O O Hf Hf Hf Hf O O O O Hf O Hf O O Hf O O O Al O O Sn Al O Al O O O Al O Sn O O O O Al O Al", "tags": "010011110010000101000110111100010010000011101100100010111111000110101101212112222211122112221222111211121121112222121111211121222112122222212111111111111111111111111", "positions_angstrom": [[7.958, 3.794, 7.829], [6.143, 8.441, 10.157], [5.118, 6.359, 5.528], [9.864, 5.05, 6.278], [2.906, 9.676, 9.792], [0.926, 2.789, 10.026], [3.787, 4.964, 10.685], [1.412, 2.868, 15.721], [9.252, 0.925, 7.98], [0.346, 1.408, 5.847], [4.13, 4.17, 12.04], [6.62, 9.999, 7.842], [1.799, 3.466, 8.791], [5.679, 4.941, 7.617], [5.818, 0.955, 5.67], [10.174, 7.142, 12.342], [1.825, 1.175, 6.524], [6.326, 6.884, 10.63], [1.164, 7.209, 6.735], [4.845, 2.131, 6.22], [5.746, 4.946, 5.985], [6.472, 3.514, 9.921], [8.396, 2.788, 11.794], [1.703, 10.051, 6.53], [1.128, 4.267, 14.998], [5.105, 5.885, 10.244], [5.358, 7.952, 13.096], [5.791, 7.79, 14.639], [5.318, 7.782, 7.858], [0.31, 5.913, 7.309], [3.46, 8.271, 6.184], [1.629, 5.473, 16.058], [8.858, 8.914, 9.009], [5.643, 9.071, 8.792], [2.854, 8.686, 11.053], [2.117, 8.838, 8.609], [7.311, 4.863, 5.52], [4.976, 3.59, 5.468], [1.847, 2.175, 7.812], [2.095, 8.552, 7.01], [9.096, 7.383, 9.525], [0.028, 1.234, 11.947], [8.364, 0.515, 10.521], [9.296, 1.217, 6.35], [9.311, 8.233, 13.193], [3.215, 3.98, 9.482], [4.357, 10.012, 9.109], [9.771, 6.56, 8.335], [7.766, 6.536, 9.956], [6.4, 3.652, 8.301], [5.002, 7.804, 6.258], [8.697, 2.614, 5.774], [10.095, 7.523, 10.775], [8.28, 0.032, 5.801], [0.263, 0.069, 9.704], [8.037, 0.537, 13.142], [2.604, 6.058, 10.941], [9.229, 10.45, 9.254], [8.89, 1.217, 11.9], [1.234, 7.356, 12.758], [6.719, 10.214, 6.205], [3.318, 1.574, 5.947], [5.481, 2.404, 7.73], [2.049, 4.433, 13.729], [0.967, 1.246, 10.563], [8.514, 4.124, 6.332], [2.469, 0.628, 10.464], [6.064, 8.851, 5.58], [6.726, 3.125, 11.479], [6.407, 7.049, 12.238], [1.253, 4.799, 8.042], [2.62, 7.348, 11.914], [6.32, 2.488, 21.708], [5.547, 9.664, 19.008], [7.785, 2.486, 23.101], [5.09, 9.74, 17.068], [9.64, 5.589, 17.44], [1.067, 5.988, 21.711], [1.067, 9.493, 21.708], [1.07, 2.491, 21.718], [9.043, 9.501, 21.51], [3.831, 7.742, 23.467], [3.373, 7.829, 16.235], [5.303, 1.032, 19.776], [1.496, 7.322, 18.146], [6.637, 4.234, 23.53], [3.794, 9.502, 21.512], [7.761, 0.944, 15.432], [3.763, 5.467, 17.89], [3.829, 4.24, 23.478], [5.207, 7.736, 22.001], [7.79, 5.985, 23.1], [7.506, 9.687, 18.86], [1.392, 7.741, 23.52], [9.045, 2.489, 21.519], [5.201, 0.738, 22.0], [0.774, 1.252, 16.538], [0.294, 9.954, 17.759], [5.926, 1.799, 11.868], [10.451, 0.741, 22.003], [3.101, 10.183, 18.893], [5.283, 6.041, 18.942], [2.144, 9.016, 17.471], [6.642, 7.736, 23.526], [9.105, 5.9, 19.437], [6.134, 2.86, 18.526], [7.79, 9.49, 23.097], [4.468, 1.284, 15.978], [5.92, 0.635, 14.644], [10.063, 0.739, 19.952], [2.539, 5.988, 23.097], [6.317, 9.488, 21.711], [2.538, 2.49, 23.105], [9.077, 4.24, 23.474], [7.634, 5.463, 15.162], [1.386, 0.738, 23.529], [2.585, 0.301, 16.216], [10.014, 4.482, 14.954], [9.919, 7.696, 19.8], [5.322, 4.163, 19.818], [9.076, 0.738, 23.475], [7.958, 9.487, 15.884], [9.551, 2.299, 17.18], [8.458, 4.064, 16.568], [6.634, 0.738, 23.526], [9.59, 5.656, 12.506], [3.828, 0.741, 23.474], [1.389, 4.242, 23.532], [10.454, 7.741, 21.998], [3.144, 1.598, 19.356], [9.388, 9.521, 19.26], [10.453, 4.238, 22.006], [1.372, 2.073, 18.556], [9.044, 5.991, 21.514], [9.082, 7.742, 23.467], [3.797, 5.986, 21.514], [2.538, 9.493, 23.095], [3.794, 2.493, 21.519], [5.202, 4.235, 22.005], [5.086, 7.88, 19.772], [6.318, 5.984, 21.715], [9.896, 2.57, 19.218], [10.415, 4.333, 19.902], [0.407, 7.973, 15.894], [6.553, 1.571, 16.956], [3.78, 4.104, 13.759], [3.862, 7.301, 12.952], [6.694, 4.358, 12.54], [9.582, 9.003, 14.939], [5.114, 8.258, 16.145], [10.006, 0.474, 15.148], [6.016, 5.633, 15.814], [4.416, 5.303, 15.085], [8.087, 3.458, 18.773], [8.065, 2.901, 14.882], [0.526, 6.562, 16.918], [4.125, 2.639, 14.697], [8.412, 4.492, 13.527], [5.796, 6.912, 17.045], [4.156, 2.286, 17.816], [7.3, 6.19, 19.089], [5.378, 9.471, 12.605], [6.176, 0.444, 12.889], [6.393, 4.305, 17.066], [3.306, 6.019, 16.336]]}, "structure_after_r2SCAN": {"cell_angstrom": [10.5, 10.5, 29.0], "elements": "O O O O Si O Si O O O O O Si O O Si Si Si O Si Si O O O Si O Si O O Si O O O Si O O O O O Si Si O O Si O O O O O Si Si O O O O O O Si Si O Si O O O Si Si O O Si O O Si O Hf Hf O O O O O O O O O O O O Hf O O Hf Hf O O O Hf Hf O O Hf O Hf Hf O Hf Hf Hf Hf O O Hf O Hf O O O O O O O O O O Hf O O O O Hf Hf Hf Hf O O O O Hf O Hf O O Hf O O O Al O O Sn Al O Al O O O Al O Sn O O O O Al O Al", "tags": "010011110010000101000110111100010010000011101100100010111111000110101101212112222211122112221222111211121121112222121111211121222112122222212111111111111111111111111", "positions_angstrom": [[7.958, 3.794, 7.829], [6.172, 8.447, 10.146], [5.118, 6.359, 5.528], [9.864, 5.05, 6.278], [2.915, 9.668, 9.789], [0.942, 2.792, 10.031], [3.836, 4.966, 10.625], [1.63, 2.966, 15.627], [9.252, 0.925, 7.98], [0.346, 1.408, 5.847], [4.264, 4.161, 11.946], [6.62, 9.999, 7.842], [1.799, 3.466, 8.791], [5.679, 4.941, 7.617], [5.818, 0.955, 5.67], [10.233, 7.143, 12.312], [1.825, 1.175, 6.524], [6.353, 6.881, 10.583], [1.164, 7.209, 6.735], [4.845, 2.131, 6.22], [5.746, 4.946, 5.985], [6.485, 3.53, 9.92], [8.449, 2.812, 11.762], [1.703, 10.051, 6.53], [1.309, 4.36, 14.906], [5.13, 5.906, 10.168], [5.426, 7.943, 13.052], [5.927, 7.784, 14.58], [5.318, 7.782, 7.858], [0.31, 5.913, 7.309], [3.46, 8.271, 6.184], [1.8, 5.575, 15.959], [8.858, 8.914, 9.009], [5.643, 9.071, 8.792], [2.897, 8.671, 11.041], [2.117, 8.838, 8.609], [7.311, 4.863, 5.52], [4.976, 3.59, 5.468], [1.847, 2.175, 7.812], [2.095, 8.552, 7.01], [9.118, 7.392, 9.524], [0.07, 1.229, 11.932], [8.392, 0.533, 10.503], [9.296, 1.217, 6.35], [9.363, 8.18, 13.222], [3.231, 3.98, 9.446], [4.357, 10.012, 9.109], [9.771, 6.56, 8.335], [7.798, 6.529, 9.939], [6.4, 3.652, 8.301], [5.002, 7.804, 6.258], [8.697, 2.614, 5.774], [10.124, 7.582, 10.763], [8.28, 0.032, 5.801], [0.283, 0.07, 9.683], [8.118, 0.542, 13.109], [2.653, 6.043, 10.941], [9.245, 10.445, 9.243], [8.939, 1.242, 11.862], [1.286, 7.368, 12.738], [6.719, 10.214, 6.205], [3.318, 1.574, 5.947], [5.481, 2.404, 7.73], [2.23, 4.527, 13.636], [0.992, 1.242, 10.546], [8.514, 4.124, 6.332], [2.484, 0.618, 10.463], [6.064, 8.851, 5.58], [6.752, 3.144, 11.472], [6.442, 7.018, 12.19], [1.253, 4.799, 8.042], [2.677, 7.335, 11.906], [6.495, 2.653, 21.579], [5.681, 9.817, 18.921], [7.96, 2.65, 22.972], [5.235, 9.826, 16.987], [9.806, 5.74, 17.306], [1.242, 6.153, 21.582], [1.242, 9.658, 21.579], [1.245, 2.656, 21.589], [9.218, 9.666, 21.381], [4.006, 7.907, 23.338], [3.55, 7.906, 16.154], [5.462, 1.199, 19.668], [1.658, 7.444, 18.057], [6.812, 4.398, 23.401], [3.969, 9.667, 21.382], [7.888, 0.998, 15.356], [3.92, 5.589, 17.822], [4.004, 4.405, 23.348], [5.382, 7.901, 21.872], [7.965, 6.15, 22.97], [7.642, 9.85, 18.781], [1.567, 7.906, 23.391], [9.22, 2.654, 21.39], [5.376, 0.903, 21.871], [0.939, 1.353, 16.411], [0.476, 10.088, 17.657], [6.004, 1.791, 11.856], [10.626, 0.906, 21.874], [3.28, 10.347, 18.783], [5.455, 6.166, 18.848], [2.322, 9.126, 17.368], [6.818, 7.901, 23.397], [9.3, 6.072, 19.31], [6.306, 2.988, 18.396], [7.965, 9.655, 22.968], [4.601, 1.368, 15.89], [6.041, 0.624, 14.606], [10.209, 0.896, 19.831], [2.714, 6.153, 22.968], [6.492, 9.652, 21.582], [2.713, 2.654, 22.976], [9.252, 4.405, 23.345], [7.811, 5.535, 15.038], [1.561, 0.903, 23.4], [2.74, 0.377, 16.084], [10.191, 4.531, 14.85], [10.083, 7.877, 19.665], [5.502, 4.286, 19.702], [9.252, 0.902, 23.346], [8.167, 9.559, 15.875], [9.759, 2.429, 17.058], [8.641, 4.177, 16.474], [6.809, 0.903, 23.397], [9.679, 5.637, 12.384], [4.003, 0.906, 23.344], [1.564, 4.407, 23.403], [10.63, 7.906, 21.869], [3.323, 1.766, 19.238], [9.529, 9.688, 19.13], [10.628, 4.403, 21.877], [1.547, 2.198, 18.44], [9.219, 6.156, 21.385], [9.257, 7.907, 23.338], [3.972, 6.151, 21.385], [2.714, 9.658, 22.966], [3.97, 2.658, 21.39], [5.377, 4.4, 21.876], [5.279, 8.018, 19.661], [6.493, 6.149, 21.586], [10.096, 2.718, 19.089], [10.576, 4.493, 19.776], [0.64, 8.108, 15.795], [6.708, 1.651, 16.866], [3.955, 4.168, 13.678], [3.923, 7.305, 12.94], [6.762, 4.361, 12.552], [9.762, 9.093, 14.872], [5.283, 8.343, 16.077], [10.176, 0.558, 15.026], [6.197, 5.752, 15.683], [4.583, 5.357, 15.006], [8.262, 3.544, 18.622], [8.227, 2.945, 14.813], [0.719, 6.681, 16.81], [4.308, 2.699, 14.587], [8.534, 4.484, 13.44], [5.972, 6.994, 16.957], [4.316, 2.426, 17.682], [7.486, 6.272, 18.975], [5.448, 9.465, 12.578], [6.262, 0.428, 12.857], [6.562, 4.41, 16.936], [3.486, 6.094, 16.246]]}, "run_times": ["melt and quench of 2 cells with the learned potential PET-MAD, 64 runs (165 atoms): 2,051 to 6,573 s each on 4 vCPUs (AMD EPYC, Intel Xeon).", "r²SCAN relaxation, 127 runs (165 atoms): 98 to 1,062 s each on 16 vCPUs (AMD EPYC, Intel Xeon).", "HSE06 single point, 3 runs (165 atoms): 389 to 684 s each on 16 vCPUs (AMD EPYC)."]}